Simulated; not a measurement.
{"formula": "CuScAs2O7", "space_group": "C2", "property": "band gap", "method": {"name": "HSE06, without phonons or spin–orbit coupling, but for the values that name the coupling", "program": "dft", "known_error": "In our tests on 80 compounds of Cu or Ag, HSE06 missed the measured gap by 0.35 eV on average, and was usually too narrow."}, "notes": ["Coordinates of k are in the reciprocal axes of the conventional cell.", "The remaining notes are on the crystal's structure and ground state.", "r²SCAN binds monovalent Cu in oxides too weakly against divalent Cu and the metal, by about 0.1 eV for each Cu atom in our test against measurement. So it makes Cu₂O unstable against CuO and Cu, though the real one is stable."], "values": {"band_gap_eV": 2.13, "gap_type": "indirect", "valence_top_at": "zone-boundary point k = (0, 0, 0.5)", "conduction_bottom_at": "Γ", "least_direct_gap_eV": 2.36, "least_direct_gap_at": "Γ", "band_gap_with_spin_orbit_eV": 2.12}, "structure": {"cell": {"a": 6.86, "b": 8.476, "c": 4.922, "beta": 103.93}, "sites": [["Cu", "2a", 0, 0, 0], ["Sc", "2a", 0, 0.6251, 0], ["As", "4c", 0.2104, 0.2865, 0.4104], ["O", "2b", 0, 0.2044, 0.5], ["O", "4c", 0.1155, 0.8075, 0.2853], ["O", "4c", 0.1559, 0.4624, 0.2656], ["O", "4c", 0.246, 0.1485, 0.1795]], "relaxed_in": "r²SCAN", "starting_structure": "a calculated one from the Open Quantum Materials Database"}, "ground_state": {"method": "r²SCAN", "program": "dft", "energy_above_hull_meV_per_atom": 60, "band_gap_eV": 0.57, "magnetic_order": "none"}, "notes_on_the_results": {"notes": ["The gap with spin–orbit coupling is HSE06's, less the 0.01 eV that the coupling takes from the gap in r²SCAN on this structure."]}, "run_times": {"this_property": ["HSE06 single point with band energies (11 atoms, 135 k-points, bands at 6 k-points): 48 s on 16 vCPUs (AMD EPYC).", "r²SCAN+SOC single point with band energies (11 atoms, 120 k-points, with a search for the band edges over many further k-points): 34 s on 16 vCPUs (AMD EPYC).", "Together these used 22 vCPU-minutes.", "Of these, the runs added for a study of the band edges with spin–orbit coupling (methods run: r²SCAN+SOC) used 9.1 vCPU-minutes.", "A calculation may also rest on runs that weren't added for it."]}}